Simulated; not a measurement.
{"formula": "ScTaO4", "space_group": "P2/c", "property": "thermal expansion", "method": {"name": "the quasi-harmonic approximation to first order (Grüneisen's relation), by finite displacements in r²SCAN", "program": "The DFT code for the forces and stresses, with our own scripts for the phonons and their sums", "known_error": "In our test of r²SCAN on 31 insulators without moments, mostly simple and all bonded in three dimensions, which left out unsettled results, the mean coefficient near 300 K was typically 9% from the measured one, and nine in ten were within 20%."}, "notes": ["Wavevectors q are in the reciprocal axes of the conventional cell.", "The values leave out spin–orbit coupling.", "The remaining notes are on the crystal's structure and ground state.", "In a wide-gap oxide of Ti, V, Nb, Ta, Mo or W, the gap in r²SCAN is typically 0 to 15% below the measured edge of absorption, by our tests."], "caution": "The crystal's structure or ground state is in some doubt; see the notes after the results.", "structure": {"cell": {"a": 4.806, "b": 5.69, "c": 5.111, "beta": 91.41}, "sites": [["Sc", "2e", 0, 0.177, 0.25], ["Ta", "2f", 0.5, 0.6777, 0.25], ["O", "4g", 0.2358, 0.1159, 0.5944], ["O", "4g", 0.2824, 0.3932, 0.0646]], "relaxed_in": "r²SCAN", "starting_structure": "a calculated one from the Materials Project"}, "values": {"mean_linear_expansion_at_300_K_1e-6_per_K": null}, "ground_state": {"method": "r²SCAN", "program": "dft", "energy_above_hull_meV_per_atom": 0, "magnetic_order": "none"}, "notes_on_the_results": {"notes": ["The expansion isn't settled, since its modes vary too much over the zone: a set of wavevectors and a finer one give mean linear coefficients of 4.1 and 4.0 × 10⁻⁶/K, and differ by up to 1.0 in one direction. The numbers that follow may be far off, and aren't counted as results. The phonons are frozen waves at 2 special wavevectors, in supercells of up to 48 atoms, with the crystal pulled and pushed by up to 0.8%. As a check, a set that samples the zone more coarsely (4 special wavevectors, in supercells of up to 24 atoms) gives a mean coefficient of 4.1 × 10⁻⁶/K and a mean Grüneisen parameter of 0.86. In one direction the two sets' coefficients differ by up to 1.0 × 10⁻⁶/K. Both sets were chosen from the lattice alone, since none of the learned potentials could guide the choice.", "At 300 K the mean linear coefficient is 4.0 × 10⁻⁶/K: 5.9 along a, 2.1 along b and 4.1 along c. The mean coefficient is 0.8 at 100 K, 2.7 at 200 K, 4.7 at 400 K, 5.1 at 500 K, 5.5 at 700 K, 5.7 at 1000 K and 5.8 at 1300 K, and averages 5.2 from 300 to 1000 K. The modes and the stiffness are kept as at 0 K, so above 300 K a real crystal's coefficient usually rises further than these do.", "At 300 K the coefficient is the mean Grüneisen parameter, 0.84, times the heat capacity, 2.65 J/(K cm³), over three times the bulk modulus, 186.5 GPa by Reuss's bound, all at the volume that zero-point motion gives at 0 K. The first two multiply to the thermal pressure coefficient, by which the pressure rises at fixed volume: 2.23 MPa/K. The full quasi-harmonic approximation, which lets the crystal soften as it swells and here, as a simplification, takes each frequency as a straight line in the strain, gives 4.0 × 10⁻⁶/K, and in insulators tends to overshoot.", "The lowest third of the modes, at 171 cm⁻¹ on average and with 42% of their kinetic energy on Ta, have a Grüneisen parameter of 0.21, and add 0.4 × 10⁻⁶/K to the mean coefficient. For the middle third (349 cm⁻¹, 71% on O) those are 1.22 and 2.0, and for the highest (613 cm⁻¹, 95% on O) 1.40 and 1.5. In the coarser set of wavevectors the parameters differ from these by up to 0.07, and the frequencies by up to 2%. Modes with a negative Grüneisen parameter cancel 5% of what the rest adds. In the coarser set that share is 10%.", "In so low a symmetry the expansion's principal directions needn't be the cell's axes. The three principal coefficients are 2.1, 2.5 and 7.4 × 10⁻⁶/K at 300 K. The lowest lies at 90° to a, 0° to b and 90° to c, and the highest at 34° to a, 90° to b and 55° to c. At that rate β changes by +0.26° for each 1000 K.", "Zero-point motion changes the static crystal's volume by +0.59%, and warming to 300 K by a further +0.16%, which makes 11.73 Å³ per atom. That takes the bulk modulus from the static crystal's 189.2 GPa to 185.5. The heat capacity at 300 K is 18.7 J/(K·mol of atoms) at constant volume, and 18.8 at constant pressure.", "The calculated modes' frequencies follow, in cm⁻¹ at the volume of 0 K, with each one's Grüneisen parameter under an even pressure in brackets. At q = (0, 1/4, 1/4), which stands for 50.0% of the zone: 66 (0.20), 81 (0.51), 104 (0.25), 131 (0.52), 146 (0.55), 156 (1.18), 191 (−0.01), 198 (−0.74), 214 (−0.19), 231 (0.65), 241 (−0.16), 263 (0.63), 276 (0.38), 281 (0.74), 298 (1.36), 315 (0.66), 328 (1.37), 338 (0.89), 345 (0.89), 372 (0.71), 387 (1.62), 403 (1.57), 414 (1.56), 438 (2.08), 459 (1.53), 481 (1.45), 512 (1.67), 517 (1.36), 548 (1.62), 579 (1.50), 615 (1.63), 626 (1.52), 697 (1.30), 737 (1.08), 807 (0.98), 817 (1.01). At q = (1/2, 1/4, −1/4), which stands for 50.0% of the zone: 85 (−0.31), 103 (0.78), 112 (−0.13), 121 (0.48), 149 (0.73), 164 (1.01), 184 (0.01), 191 (−0.28), 223 (−0.34), 231 (−0.45), 252 (0.14), 261 (−0.01), 277 (0.84), 281 (0.89), 296 (1.33), 308 (0.01), 321 (1.09), 335 (1.38), 346 (1.45), 358 (2.23), 383 (0.95), 420 (2.29), 422 (1.82), 442 (1.80), 456 (1.31), 461 (1.28), 489 (1.36), 520 (1.29), 543 (1.57), 568 (1.71), 605 (1.52), 617 (1.46), 676 (1.32), 771 (1.06), 797 (1.05), 817 (1.04).", "In DFT the crystal has no imaginary mode at the wavevectors that were calculated for these numbers, at the volume that it has at rest. But in the learned potentials PET-OMAD, PET-MAD and PET-OMat, which relax the structure in place of DFT, the crystal has imaginary modes of 61i, 57i and 58i cm⁻¹ at rest or under a slight strain. None of the distortions that DFT tried, frozen in with nothing relaxed, lowers its energy noticeably. If it has a very soft mode after all, so few wavevectors miss what that adds. Left out are defects, melting and other changes of phase, and any anharmonicity beyond the modes' shift with strain.", "A separate calculation of its harmonic spectrum, by frozen waves, found no imaginary mode at its own wavevectors.", "The remaining notes are on the crystal's structure and ground state.", "Learned potentials relaxed some other structures of this formula and put them higher, and DFT didn't calculate them, so one may still be lower."]}, "run_times": {"this_property": ["The learned potential PET-OMAD, relaxation, and quasi-harmonic phonons in supercells (12-atom unit cell): 3.0 min on 4 vCPUs (AMD EPYC).", "The learned potential PET-MAD, relaxation, and quasi-harmonic phonons in supercells (12-atom unit cell): 4.4 min on 4 vCPUs (AMD EPYC).", "The learned potential PET-OMat, relaxation, and quasi-harmonic phonons in supercells (12-atom unit cell): 3.0 min on 4 vCPUs (AMD EPYC).", "The learned potential PET-MAD, search for soft phonons and shears in small supercells, with nothing relaxed (12-atom unit cell, 8 irreducible q-points): 47 s on 4 vCPUs (AMD EPYC).", "The learned potential PET-OMat, search for soft phonons and shears in small supercells, with nothing relaxed (12-atom unit cell, 8 irreducible q-points): 36 s on 4 vCPUs (AMD EPYC).", "r²SCAN single point, 295 runs: from 10 s (24 atoms, 144 k-points) to 46 s (48 atoms, 3×3×3 k-mesh) on 16 vCPUs, summing to 2.2 h.", "r²SCAN single point, 344 runs: from 9 s (12 atoms, 160 k-points) to 39 s (24 atoms, 36 k-points) on 4 vCPUs (AMD EPYC), summing to 2.4 h.", "Together these used 46 vCPU-hours."]}}